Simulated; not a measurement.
{"material": "amorphous Si₇₀Ge₁₆B₁₄ oxide", "family": "silicate glasses and oxynitrides", "design": {"base": "Si", "second": "Ge", "second_percent": 16, "third": "B", "third_percent": 14, "fourth": null, "fourth_percent": 0, "nitrogen": 0}, "nominal_atomic_percent": {"B": 4.78, "Ge": 5.46, "O": 65.87, "Si": 23.89}, "method": "One cell of this glass, which learned potentials quenched from the melt and DFT then relaxed. One cell's values scatter about the glass's. Springs kept the hot anions from pairing. So fast a quench leaves more disorder than a real glass has, and the composition may really crystallise or unmix. VASP then calculated the cells in r²SCAN+rVV10 at one k-point, without spin. A cell counts as relaxed if no force is over 0.15 eV/Å. A learned potential proposes how the ions follow a strain or a field, and directions in which it slides are pinned. That can leave one cell's modulus a fifth too high. The moduli are Voigt's averages, an upper bound. Neighbours are counted within 1.32 times the cation's usual distance to its three nearest anions, and their means are over the cations. The mean bond length averages each kind of bond's median. The formation energy is from the elements' crystals and molecules, whose runs had their own cutoff and k-meshes, with no correction. The electrons' responses are plain r²SCAN's. The spectrum is of independent electrons on a finer mesh, with the empty bands raised by HSE06's shift. Tauc's line is fitted where α is 30,000 to 100,000 per cm, and no gap is given where it ends well below the cells' lowest transitions. The index is at 633 nm, from ε∞ in a finite field, with that spectrum's dispersion.", "check_against_measurements": {"summary": "Against measurements on dense films and bulk glasses of oxides and oxynitrides, this method's mean error, and its root-mean-square error in a change, were: density 1% low and 5% (45 cases); Young's modulus 18% low and 21% (29 cases); index 1% high and 3% (34 cases); dielectric constant κ 3% low and 37% (76 cases); Tauc gap 13% low and 23% (31 cases, and 1 with no value). Over amorphous materials of all sorts, they were 1% high and 2% for 50 bond lengths, and 1% high and 13% for 53 coordination numbers. No formation energy or thermal conductivity was compared.", "properties": {"density": {"bar": "met", "least_change_taken_as_resolved": "12%"}, "Young's modulus": {"bar": "missed, with an error in a change of 21% (23% among films), against a bar of 11% and 64% for predicting no change", "least_change_taken_as_resolved": "26%"}, "refractive index": {"bar": "missed, with an error in a change of 4.1% among films, against a bar of 3.5% and 19% for predicting no change", "least_change_taken_as_resolved": "7%"}, "dielectric constant κ": {"bar": "missed, with an error in a change of 37% (45% among films), against a bar of 15% and 90% for predicting no change", "least_change_taken_as_resolved": "57%"}, "Tauc gap": {"bar": "missed, with an error in a change of 23%, against a bar of 9% and 39% for predicting no change", "least_change_taken_as_resolved": "26%"}, "mean bond length": {"bar": "missed, with an error in a change of 2.7% among films, against a bar of 2% and 22% for predicting no change", "least_change_taken_as_resolved": "4%"}, "mean coordination number": {"bar": "missed, with an error in a change of 13% (15% among films), against a bar of 10% and 69% for predicting no change", "least_change_taken_as_resolved": "17%"}}}, "atoms_in_the_cell": {"B": 4, "Ge": 6, "O": 66, "Si": 24}, "density_g_per_cm3": 2.527, "youngs_modulus_gpa": 53.471, "mean_coordination": 3.853, "mean_bond_length_angstrom": 1.625, "formation_energy_ev_per_atom": -2.676, "static_dielectric_constant": 4.094, "refractive_index": 1.502, "tauc_gap_ev": 6.578, "bulk_modulus_gpa": 29.592, "shear_modulus_gpa": 22.301, "electronic_dielectric_constant": 2.231, "hse06_gap_between_levels_at_gamma_ev": 6.441, "failures": [], "structure_from_the_learned_potential": {"cubic_cell_side_angstrom": 11.367, "positions_angstrom": {"B": [[0.117, 6.688, 0.563], [9.334, 1.846, 0.375], [5.8, 8.476, 0.375], [7.011, 9.755, 5.204]], "Ge": [[5.713, 4.925, 2.355], [10.845, 7.805, 4.847], [2.78, 5.258, 8.305], [4.061, 5.062, 6.126], [2.916, 11.112, 2.054], [2.816, 9.188, 6.276]], "O": [[1.117, 6.287, 11.088], [0.47, 0.699, 5.224], [9.497, 1.029, 6.267], [9.99, 7.22, 6.274], [6.909, 4.874, 3.582], [8.12, 9.287, 5.378], [9.497, 4.591, 3.074], [11.292, 9.501, 4.609], [2.637, 8.33, 9.309], [8.31, 5.516, 7.73], [9.064, 9.01, 10.167], [0.029, 2.745, 6.982], [8.235, 5.538, 10.334], [1.314, 6.206, 8.255], [9.86, 7.254, 3.52], [3.027, 4.765, 9.937], [8.013, 7.998, 7.879], [2.7, 7.469, 2.78], [11.315, 8.258, 9.181], [9.243, 10.317, 7.917], [6.472, 4.893, 0.789], [6.234, 9.784, 0.232], [10.467, 2.769, 4.53], [2.984, 3.99, 7.073], [3.478, 7.963, 5.255], [8.31, 4.007, 5.424], [3.359, 5.772, 0.904], [8.527, 6.427, 1.444], [10.54, 2.488, 0.487], [6.619, 7.444, 11.364], [6.892, 9.993, 9.07], [3.789, 9.889, 7.521], [4.988, 1.282, 3.846], [8.827, 1.043, 1.369], [8.104, 2.274, 3.488], [3.253, 5.508, 4.629], [1.356, 8.583, 7.04], [5.099, 6.519, 2.653], [7.089, 3.46, 9.178], [4.32, 10.337, 2.815], [1.307, 1.174, 11.332], [2.0, 10.842, 9.392], [7.802, 1.153, 8.247], [6.232, 0.898, 10.27], [1.563, 3.769, 0.534], [1.005, 6.928, 4.736], [6.242, 1.944, 1.654], [10.378, 1.178, 8.734], [4.448, 10.343, 9.94], [4.522, 3.667, 2.574], [2.416, 10.456, 5.195], [5.666, 4.472, 5.857], [6.978, 11.229, 2.945], [1.416, 11.097, 2.957], [7.434, 6.52, 5.625], [3.543, 1.36, 1.684], [8.573, 2.04, 10.648], [4.513, 8.237, 0.824], [9.706, 3.772, 8.85], [4.029, 6.244, 7.474], [11.12, 5.894, 1.599], [5.811, 10.264, 5.004], [10.839, 7.871, 0.376], [0.659, 3.023, 9.607], [11.286, 10.308, 10.91], [2.409, 10.317, 0.592]], "Si": [[10.83, 1.816, 5.76], [8.307, 9.297, 8.753], [3.88, 7.057, 1.738], [10.876, 2.719, 8.52], [1.381, 11.006, 10.887], [5.493, 11.113, 3.63], [7.045, 5.006, 5.187], [7.353, 1.898, 9.607], [8.484, 6.871, 6.833], [0.651, 2.631, 11.192], [5.992, 10.644, 10.232], [10.636, 8.881, 10.501], [2.567, 6.968, 4.338], [3.236, 9.839, 9.05], [9.066, 3.427, 4.096], [4.795, 2.09, 2.416], [7.47, 6.087, 0.281], [9.735, 6.052, 2.449], [9.219, 0.543, 7.777], [2.24, 5.123, 11.31], [1.31, 7.81, 8.475], [0.989, 10.737, 4.489], [8.312, 4.569, 9.025], [7.568, 1.27, 2.352]]}}, "structure_relaxed_by_dft": {"cubic_cell_side_angstrom": 11.323, "positions_angstrom": {"B": [[0.143, 6.657, 0.578], [9.291, 1.867, 0.384], [5.777, 8.476, 0.373], [6.986, 9.707, 5.183]], "Ge": [[5.672, 4.91, 2.338], [10.805, 7.789, 4.838], [2.776, 5.201, 8.282], [4.038, 5.02, 6.09], [2.893, 11.05, 2.008], [2.82, 9.107, 6.234]], "O": [[1.167, 6.265, 11.079], [0.533, 0.698, 5.241], [9.505, 1.038, 6.273], [9.948, 7.214, 6.269], [6.872, 4.806, 3.561], [8.112, 9.276, 5.36], [9.45, 4.551, 3.049], [11.235, 9.483, 4.578], [2.617, 8.276, 9.272], [8.249, 5.522, 7.679], [8.991, 8.931, 10.136], [0.065, 2.762, 6.97], [8.212, 5.551, 10.285], [1.296, 6.137, 8.237], [9.816, 7.215, 3.523], [3.061, 4.739, 9.917], [7.926, 8.002, 7.818], [2.676, 7.438, 2.756], [11.249, 8.196, 9.139], [9.219, 10.291, 7.93], [6.432, 4.89, 0.768], [6.199, 9.794, 0.248], [10.462, 2.753, 4.511], [2.975, 3.932, 7.047], [3.498, 7.876, 5.228], [8.3, 3.992, 5.412], [3.411, 5.731, 0.926], [8.489, 6.407, 1.447], [10.505, 2.498, 0.494], [6.603, 7.452, 11.319], [6.845, 9.987, 9.043], [3.778, 9.827, 7.481], [4.944, 1.251, 3.823], [8.8, 1.028, 1.358], [8.089, 2.221, 3.51], [3.226, 5.438, 4.585], [1.345, 8.513, 6.995], [5.108, 6.526, 2.665], [7.025, 3.493, 9.125], [4.286, 10.259, 2.785], [1.295, 1.166, 11.26], [1.955, 10.784, 9.316], [7.796, 1.18, 8.245], [6.177, 0.939, 10.232], [1.597, 3.745, 0.571], [0.999, 6.899, 4.722], [6.236, 1.95, 1.66], [10.365, 1.206, 8.744], [4.405, 10.318, 9.902], [4.48, 3.649, 2.557], [2.431, 10.355, 5.122], [5.655, 4.444, 5.853], [6.944, 11.158, 2.932], [1.4, 11.087, 2.924], [7.398, 6.508, 5.562], [3.549, 1.328, 1.628], [8.503, 2.119, 10.641], [4.489, 8.225, 0.813], [9.658, 3.787, 8.798], [4.005, 6.208, 7.44], [11.087, 5.858, 1.607], [5.775, 10.185, 4.983], [10.813, 7.836, 0.382], [0.664, 3.081, 9.596], [11.197, 10.271, 10.841], [2.363, 10.242, 0.557]], "Si": [[10.839, 1.818, 5.751], [8.247, 9.27, 8.728], [3.884, 7.048, 1.741], [10.85, 2.752, 8.502], [1.342, 10.954, 10.814], [5.453, 11.036, 3.608], [7.023, 4.975, 5.16], [7.302, 1.942, 9.583], [8.427, 6.874, 6.785], [0.664, 2.637, 11.17], [5.942, 10.643, 10.201], [10.569, 8.827, 10.459], [2.556, 6.907, 4.306], [3.209, 9.789, 9.005], [9.048, 3.393, 4.088], [4.772, 2.075, 2.394], [7.438, 6.088, 0.274], [9.695, 6.019, 2.446], [9.211, 0.561, 7.784], [2.281, 5.092, 11.295], [1.291, 7.747, 8.438], [0.998, 10.699, 4.458], [8.263, 4.585, 8.975], [7.548, 1.244, 2.354]]}}, "run_times": ["melt and quench on the learned potential PET-MAD-S 1.6 (with VASP's single points, to correct its pressure), 6 runs (97 to 102 atoms): 5,038 to 7,028 s each on 4 vCPUs (AMD EPYC).", "r²SCAN+rVV10 relaxation in VASP, 6 runs (97 to 102 atoms): 677 to 1,105 s each on 16 vCPUs (AMD EPYC).", "r²SCAN response to a field in VASP, 4 runs (100 to 102 atoms): 1,032 to 1,607 s each on 16 vCPUs (AMD EPYC, Intel Xeon).", "r²SCAN+rVV10 force constants in VASP, 4 runs (100 to 102 atoms): 1,064 to 1,229 s each on 16 vCPUs (AMD EPYC, Intel Xeon).", "r²SCAN+rVV10 elastic constants in VASP, 6 runs (97 to 102 atoms): 1,306 to 2,094 s each on 16 vCPUs (AMD EPYC, Intel Xeon).", "HSE06 levels in VASP, 4 runs (100 to 102 atoms): 171 to 198 s each on 16 vCPUs (AMD EPYC, Intel Xeon).", "r²SCAN optical spectrum in VASP, 4 runs (100 to 102 atoms): 486 to 732 s each on 16 vCPUs (AMD EPYC, Intel Xeon).", "r²SCAN response to a field in VASP (again, by damped steps, as the Born charges had missed their sum rule), 2 runs (102 atoms): 1,187 to 1,789 s each on 16 vCPUs (Intel Xeon)."]}